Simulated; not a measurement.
{"formula": "Rb3Rh2O4", "space_group": "Cmcm", "property": "electric field gradients and quadrupole couplings", "method": {"name": "r²SCAN", "program": "dft", "known_error": "In our tests on 74 crystals, none a known magnet or with a U, 83 quadrupole couplings lay typically 10% from the measured ones, but small ones can be far off, and in four salts with nearly degenerate d orbitals Fe's Mössbauer splittings were mostly 1.6 to 3 times too large."}, "notes": ["The gradients are for atoms at rest. Vzz is the tensor's principal value of largest size. A coupling is the size of eQVzz/h, for the isotope's tabulated quadrupole moment Q (Stone, IAEA, INDC(NDS)-0833, 2021). A site's number counts its element's sites in the structure's order.", "The remaining notes are on the crystal's structure and ground state.", "r²SCAN can choose the wrong magnetic order, or give one to a crystal that really has none."], "caution": "The crystal's structure or ground state is in some doubt; see the notes after the results.", "structure": {"cell": {"a": 6.342, "b": 10.173, "c": 10.48}, "sites": [["Rb", "4c", 0, 0.2734, 0.25], ["Rb", "8f", 0, 0.3586, 0.5817], ["Rh", "4a", 0, 0, 0], ["Rh", "4c", 0, 0.9306, 0.25], ["O", "16h", 0.2045, 0.095, 0.6073]], "relaxed_in": "r²SCAN", "starting_structure": "a guess, made by putting other elements into another crystal's structure, and relaxing or resizing it with learned potentials"}, "values": {"sites": {"Rb1": {"Vzz_1e21_V_per_m2": 1.88, "asymmetry": 0.23, "Vzz_axis": "along c", "isotope": "87Rb", "quadrupole_coupling_size_MHz": 6.07, "highest_NQR_line_MHz": 3.06}, "Rb2": {"Vzz_1e21_V_per_m2": 6.16, "asymmetry": 0.27, "Vzz_axis": "at 47° to its shortest bond (to O)", "isotope": "87Rb", "quadrupole_coupling_size_MHz": 19.9, "highest_NQR_line_MHz": 10.1}, "Rh1": {"Vzz_1e21_V_per_m2": 4.79, "asymmetry": 0.23}, "Rh2": {"Vzz_1e21_V_per_m2": 6.49, "asymmetry": 0.03}, "O": {"Vzz_1e21_V_per_m2": -5.44, "asymmetry": 0.72, "isotope": "17O", "quadrupole_coupling_size_MHz": 3.37, "highest_NQR_line_MHz": 0.933}}}, "ground_state": {"method": "r²SCAN", "program": "dft", "energy_above_hull_meV_per_atom": 0, "magnetic_order": "antiferromagnetic"}, "notes_on_the_results": {"notes": ["The gradients are those of the magnetic state, whose order, uneven filling of the orbitals or slight distortion can give a site a gradient or an asymmetry that the structure's symmetry forbids. Where it makes a site's atoms differ, the largest is given. Vzz runs from +1.79 to +1.88 at Rb1 and from −5.44 to −5.15 at O. An NQR line leaves out the hyperfine field of that order, which would split it.", "The remaining notes are on the crystal's structure and ground state.", "Without a U, the gap in r²SCAN of a compound with moments on an open d shell can be several times too narrow.", "The ground state leaves out spin–orbit coupling, which is strong on Rh, and can change or remove the moments, and with them the order and any gap."]}, "run_times": {"this_property": ["r²SCAN single point with electric field gradients (36 atoms, 64 k-points, spin-polarised): 2.3 min on 16 vCPUs (AMD EPYC)."]}}